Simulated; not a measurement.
{"formula": "Ni2InTe3", "space_group": "P-3m1", "property": "band gap", "method": {"name": "HSE06, without phonons or spin–orbit coupling, but for the values that name the coupling", "program": "dft", "known_error": "In our tests HSE06 closed several narrow gaps, of up to 0.3 eV, and an optical one of 0.75 eV. A zero can also be false where the real crystal has a lower symmetry."}, "notes": ["The calculation keeps the crystal's symmetry, so it could miss a gap that needs orbitals or charges to order, or atoms to pair."], "values": {"band_gap_eV": 0.0, "band_gap_with_spin_orbit_eV": 0.0}, "structure": {"cell": {"a": 7.605, "c": 5.376}, "sites": [["Ni", "1a", 0, 0, 0], ["Ni", "3e", 0.5, 0, 0], ["In", "2d", "1/3", "2/3", 0.2942], ["Te", "6i", 0.1711, 0.8289, 0.7635]], "relaxed_in": "r²SCAN+rVV10", "starting_structure": "a calculated one from the Alexandria database"}, "ground_state": {"method": "r²SCAN+rVV10", "program": "dft", "energy_above_hull_meV_per_atom": 16, "band_gap_eV": 0.0, "band_gap_with_spin_orbit_eV": 0.0, "magnetic_order": "none"}, "notes_on_the_results": {"notes": ["When HSE06 is made self-consistent with spin–orbit coupling, there is still no gap."]}, "run_times": {"this_property": ["HSE06 single point with band energies (12 atoms, 60 k-points, bands at 7 k-points): 54 s on 16 vCPUs (AMD EPYC).", "HSE06 single point (12 atoms, 60 k-points): 21 s on 16 vCPUs (AMD EPYC).", "r²SCAN+SOC single point with band energies (12 atoms, 150 k-points, with a search for the band edges over many further k-points): 28 s on 16 vCPUs (AMD EPYC).", "HSE06+SOC single point with band energies (12 atoms, 60 k-points, bands at 4 k-points): 4.8 min on 32 vCPUs (AMD EPYC).", "r²SCAN single point, 2 runs (12 atoms): 7 s (36 k-points) and 21 s (432 k-points) on 4 vCPUs (AMD EPYC).", "r²SCAN single point with band energies (12 atoms, 200 k-points, bands at 118 k-points): 15 s on 16 vCPUs (AMD EPYC).", "Together these used 3.1 vCPU-hours."]}}